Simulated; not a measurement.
{"stack_from_the_bottom_up": "Si-terminated CoSi2(111) | about 5 Å of melt-quenched TaN | Si-terminated CoSi2(111)", "subject": "The electrical resistance and the adhesion of a thin melt-quenched film between two conductors, as at the floor of a via in a chip's wiring.", "series": ["Conductors on both sides of about 5 Å of melt-quenched TaN (what changes is the conductor)", "Films of melt-quenched TaN between two crystals of Si-terminated CoSi2(111) (what changes is the film's thickness)"], "method": {"structure": "Plane-wave PAW r²SCAN in our DFT code, at 0 K, with a smooth cutoff centred on 510 eV and no spin–orbit coupling. The slab has 174 atoms and 73 Å², with vacuum beyond it and a dipole correction. Its crystals share one plane lattice, at which each bulk was relaxed along the normal. Each lead's outer planes keep that bulk's spacing, and the upper ones move as one block. The rest was relaxed with 12 k-points in the plane and 0.2 eV of Gaussian smearing, without spin.", "search": "The film's atoms were placed at random and heated to 5250 K between frozen leads, at a chosen density, on the learned potential PET-MAD-XS. It was cooled at once or within up to 7 ps (with every mass set to 40 u), and then briefly warmed to 700 K with the leads and its thickness free. Of 45 such quenches, PET-MAD picked the lowest that kept both leads whole and were nowhere much ordered, or else the least ordered. r²SCAN relaxed 3, which can order one further, and its lowest is given. So they're small samples of a very fast quench, chosen against order, and neither the film's lowest form nor a deposited film.", "resistance": "Landauer transmission at zero bias between two semi-infinite perfect crystals, from plane-wave PAW DFT in our DFT code, in r²SCAN, PBEsol and LAK (the meta-GGA of Lebeda, Aschebrock and Kümmel), all on one structure. The junction's potential comes from a slab of 282 atoms, with about 15 Å or more of each crystal, k-points that span 38 Å or more, a Gaussian smearing of 0.1 eV and no search for lower electronic states. Each crystal's potential comes from a bulk run of its own. The plane waves fade out smoothly around 510 eV in r²SCAN, 480 eV in PBEsol and 570 eV in LAK. The conductance per area, G, is averaged over the electrons' energies at 300 K, with the atoms at rest, and is summed over 72 inequivalent k-points in r²SCAN, on a fixed mesh of 14×10. With G₁ and G₂ the perfect crystals' ballistic conductances, the specific resistance is 1/G − (1/G₁ + 1/G₂)/2, a formula that takes the arriving electrons' directions to be randomised. 1 fΩ m² is 10⁻¹⁵ Ω m².", "adhesion": "The stack is parted at the weakest rigid cut that was found, which may run through the film, along one of its faces or just inside a lead. The rigid work of separation leaves each half's atoms as they were. The potentials ranked 81 partings, and r²SCAN their best 3. The relaxed work is the same cut's, and is lowered by any energy that the quenched film frees by rearranging, so that cut or another may relax to much less. The whole film is also parted rigidly from each lead, which strips off any of its light atoms that have bonded to that lead, and can leave one with no neighbour. Each half keeps the stack's plane lattice, and for the relaxed work was shaken and relaxed by r²SCAN, with no search for reconstructions. The energies are single points with 24 k-points and 0.15 eV of smearing, extrapolated to none, each with a search for lower electronic states, which tries other magnetic orders in r²SCAN only. PBEsol and RPBE use r²SCAN's structures, scaled evenly to their own mean volume of the two leads."}, "checks_and_errors": {"resistance": "This method missed its lab check. On sharp joins of 27 pairs of elemental metals, the main method differed from the resistances measured in cold, mostly sputtered multilayers by a factor of 1.8 on average, with 16 too high, and several off by over threefold. A magnet counted by a quarter of the sum of its two spins' resistances. Without the 4 pairs that mix most in those samples the mean factor was 1.6. Where two pairs' measurements differ by over 75%, it ordered them rightly 83% of the time. Through a layer of h-BN it was many orders of magnitude under the one measurement, whose transferred sheet may not have been in clean contact. We found no usable measurement for a conducting liner, a residue or a compound's join. As a second code, SIESTA with TBtrans repeated 88 of our smaller junctions in PBEsol, on the same structures and by the same formula. Of those, 53 had a liner or residue, and 81 were drawn at random. It gave no result on 2 more. It hadn't finished 2 more. Our DFT code's whole resistance differed from SIESTA's by a median 1.9%, and by at most 17%.", "adhesion": "Works of adhesion missed our lab check, on 12 similar pairs, nearly all with Cu. Clean cells at 0 K differed from the measurements, most of which were made hot, by 99% of their size on average (10 too high).", "our_tests_of_these_stacks": "In 12 stacks without a quenched film, longer leads with refined k-points moved the resistance by under 4%, but by 9% through graphene, and in eight denser k-points moved the work by under 1%. The other samples show how much the arrangement matters. No wider repeat or slower quench was tried.", "limits": "Each sample is one small periodic patch, whose atoms are at rest. Semilocal functionals can make an oxide or a nitride conduct too well."}, "layers_in_r²SCAN": {"lower CoSi2": {"crystal": "fluorite", "surface_cells": 6, "principal_strains_in_the_plane_percent": [0.0, 0.0], "strain_along_the_normal_percent": 0.0}, "TaN": {"atoms": {"Ta": 15, "N": 15}, "atoms_per_nm2": 40.9, "range_of_their_heights_A": 4.01}, "upper CoSi2": {"crystal": "fluorite", "surface_cells": 6, "principal_strains_in_the_plane_percent": [0.0, 0.0], "strain_along_the_normal_percent": 0.0, "least_angle_between_its_closest_rows_and_those_of_the_crystal_below_deg": 0, "orientation": "the lower lead's"}}, "resistance": {"by_method": {"r²SCAN": {"specific_resistance_fOhm_m2": 3.87, "conductance_per_fOhm_m2": 0.1967, "perfect_crystal's_ballistic_conductance_per_fOhm_m2": 0.824, "percent_of_channels_reflected": 76.1, "change_in_the_resistance_on_every_other_k_point_percent": 0.1}, "PBEsol": {"specific_resistance_fOhm_m2": 3.47, "conductance_per_fOhm_m2": 0.2139, "perfect_crystal's_ballistic_conductance_per_fOhm_m2": 0.83, "percent_of_channels_reflected": 74.2, "change_in_the_resistance_on_every_other_k_point_percent": 0.1}, "LAK": {"specific_resistance_fOhm_m2": 4.28, "conductance_per_fOhm_m2": 0.1818, "perfect_crystal's_ballistic_conductance_per_fOhm_m2": 0.818, "percent_of_channels_reflected": 77.8, "change_in_the_resistance_on_every_other_k_point_percent": 0.0}}, "range_across_methods_as_percent_of_their_mean": 20.8, "what_it_adds_to_a_via_of_10_by_10_nm_in_r²SCAN_ohm": 38.7}, "adhesion": {"the weakest cut": {"rigid_work_of_separation_J_m2": {"r²SCAN": 3.37, "PBEsol": 3.52, "RPBE": 2.72}, "relaxed_work_of_separation_J_m2": {"r²SCAN": 2.41, "PBEsol": 2.52, "RPBE": 1.7}, "where": "The cut parts the whole film cleanly from the lower lead.", "work_functions_of_the_relaxed_faces_in_r²SCAN_eV": {"lower half": 5.17, "upper half": 3.68}}, "lower CoSi2 | TaN": {"rigid_work_of_parting_the_whole_film_from_that_lead_J_m2": {"r²SCAN": 3.37, "PBEsol": 3.52, "RPBE": 2.72}}, "TaN | upper CoSi2": {"rigid_work_of_parting_the_whole_film_from_that_lead_J_m2": {"r²SCAN": 4.1, "PBEsol": 4.29, "RPBE": 3.44}}}, "other_samples": [{"r²SCAN_energy_over_the_given_form_J_m2": 0.187, "r²SCAN_specific_resistance_fOhm_m2": 4.49, "r²SCAN_rigid_work_of_separation_J_m2": 3.52, "r²SCAN_relaxed_work_of_separation_J_m2": 2.75, "notes": ["The cut parts the whole film cleanly from the lower lead.", "As the halves relaxed, none of the film's 30 atoms moved by over 0.5 Å, and the furthest went 0.5 Å."]}, {"r²SCAN_energy_over_the_given_form_J_m2": 0.412, "r²SCAN_specific_resistance_fOhm_m2": 3.06, "r²SCAN_rigid_work_of_separation_J_m2": 3.52, "r²SCAN_relaxed_work_of_separation_J_m2": 3.23, "notes": ["The cut leaves the film whole, and tears 12 Si + 6 Co from the upper lead.", "As the halves relaxed, none of the film's 30 atoms moved by over 0.5 Å, and the furthest went 0.5 Å."]}], "with_copper_for_comparison": {"Cu(111) | about 5 Å of melt-quenched TaN | Cu(111)": {"specific_resistance_fOhm_m2": {"r²SCAN": 2.07, "PBEsol": 1.98, "LAK": 2.16}, "rigid_work_of_separation_J_m2": {"r²SCAN": 2.69, "PBEsol": 2.87, "RPBE": 1.98}, "notes": ["The cut parts the whole film cleanly from the upper lead."]}}, "bonds_and_charges_in_r²SCAN": {"TaN": {"its_atoms": {"N": {"atoms": 15, "mean_bader_charge_e": -1.78}, "Ta": {"atoms": 15, "mean_bader_charge_e": 1.78}}, "their_neighbours": {"N-N": {"shortest_A": 2.51}, "N-Si": {"shortest_A": 1.74, "within_2.18_A": {"for_each_atom": 0.5, "mean_A": 1.87}}, "N-Co": {"shortest_A": 3.09}, "N-Ta": {"shortest_A": 1.96, "within_2.59_A": {"for_each_atom": 3.9, "mean_A": 2.15}}, "Ta-N": {"shortest_A": 1.96, "within_2.59_A": {"for_each_atom": 3.9, "mean_A": 2.15}}, "Ta-Si": {"shortest_A": 2.52, "within_3.07_A": {"for_each_atom": 2.0, "mean_A": 2.81}}, "Ta-Co": {"shortest_A": 2.37, "within_3.3_A": {"for_each_atom": 1.0, "mean_A": 2.73}}, "Ta-Ta": {"shortest_A": 2.7, "within_3.48_A": {"for_each_atom": 5.3, "mean_A": 3.11}}}, "the_leads'_atoms_that_it_touches_beyond_that_range": {"Si": {"atoms": 13, "mean_bader_charge_e": 0.6}, "Co": {"atoms": 12, "mean_bader_charge_e": -1.16}}}, "the leads' deeper relaxed planes": {"lower CoSi2": {"Si": {"atoms": 18, "mean_bader_charge_e": 0.57}, "Co": {"atoms": 6, "mean_bader_charge_e": -1.17}}, "upper CoSi2": {"Si": {"atoms": 17, "mean_bader_charge_e": 0.57}, "Co": {"atoms": 6, "mean_bader_charge_e": -1.17}}}, "net_bader_charge_e_per_nm2": {"lower CoSi2": 1.7, "TaN": -0.1, "upper CoSi2": -1.6}}, "notes": ["With only 15 heavy atoms, the film is too small to be called ordered or disordered.", "Of its 15 N atoms, the lower lead bonds to 5 and the upper to 3. So its formula is only what was put in, and its own metal has less N to itself than in bulk TaN.", "As the halves relaxed, 4 of the film's 30 atoms moved by over 0.5 Å, and the furthest went 1.1 Å.", "r²SCAN found moments of up to 0.6 μB in the rigid upper half, counting the slab's far faces.", "RPBE found moments of up to 0.5 μB in the rigid upper half, counting the slab's far faces."], "structure": {"about": "The relaxed slab. Its first 36 atoms and its next 36 are perfect crystal, which the lower and the upper lead continue.", "cell_A": [[7.5173, 0.0, 0.0], [1.8793, 9.7653, 0.0], [0.0, 0.0, 42.0]], "atoms_A": [["Si", 7.517, 4.34, 11.103], ["Si", 5.638, 7.595, 11.103], ["Si", 1.879, 1.085, 11.103], ["Si", 3.759, 4.34, 11.103], ["Si", 1.879, 7.595, 11.103], ["Si", 5.638, 1.085, 11.103], ["Co", 7.517, 2.17, 10.336], ["Co", 5.638, 5.425, 10.336], ["Co", 3.759, 8.68, 10.336], ["Co", 3.759, 2.17, 10.336], ["Co", 1.879, 5.425, 10.336], ["Co", 7.517, 8.68, 10.336], ["Si", 1.879, 3.255, 9.569], ["Si", 7.517, 6.51, 9.569], ["Si", 3.759, 0.0, 9.569], ["Si", 5.638, 3.255, 9.569], ["Si", 3.759, 6.51, 9.569], ["Si", 0.0, 0.0, 9.569], ["Si", 5.638, 5.425, 8.034], ["Si", 3.759, 8.68, 8.034], ["Si", 7.517, 2.17, 8.034], ["Si", 1.879, 5.425, 8.034], ["Si", 7.517, 8.68, 8.034], ["Si", 3.759, 2.17, 8.034], ["Co", 5.638, 3.255, 7.267], ["Co", 3.759, 6.51, 7.267], ["Co", 0.0, 0.0, 7.267], ["Co", 1.879, 3.255, 7.267], ["Co", 7.517, 6.51, 7.267], ["Co", 3.759, 0.0, 7.267], ["Si", 7.517, 4.34, 6.5], ["Si", 5.638, 7.595, 6.5], ["Si", 1.879, 1.085, 6.5], ["Si", 3.759, 4.34, 6.5], ["Si", 1.879, 7.595, 6.5], ["Si", 5.638, 1.085, 6.5], ["Si", 3.478, 6.037, 30.046], ["Si", 9.116, 9.292, 30.046], ["Si", 5.357, 2.782, 30.046], ["Si", 7.236, 6.037, 30.046], ["Si", 5.357, 9.292, 30.046], ["Si", 1.598, 2.782, 30.046], ["Co", 1.598, 4.952, 30.813], ["Co", 7.236, 8.207, 30.813], ["Co", 3.478, 1.697, 30.813], ["Co", 5.357, 4.952, 30.813], ["Co", 3.478, 8.207, 30.813], ["Co", 7.236, 1.697, 30.813], ["Si", 1.598, 7.122, 31.58], ["Si", 5.357, 0.612, 31.58], ["Si", 3.478, 3.867, 31.58], ["Si", 5.357, 7.122, 31.58], ["Si", 1.598, 0.612, 31.58], ["Si", 7.236, 3.867, 31.58], ["Si", 5.357, 4.952, 33.115], ["Si", 3.478, 8.207, 33.115], ["Si", 7.236, 1.697, 33.115], ["Si", 1.598, 4.952, 33.115], ["Si", 7.236, 8.207, 33.115], ["Si", 3.478, 1.697, 33.115], ["Co", 3.478, 3.867, 33.882], ["Co", 1.598, 7.122, 33.882], ["Co", 5.357, 0.612, 33.882], ["Co", 7.236, 3.867, 33.882], ["Co", 5.357, 7.122, 33.882], ["Co", 1.598, 0.612, 33.882], ["Si", 3.478, 6.037, 34.649], ["Si", 9.116, 9.292, 34.649], ["Si", 5.357, 2.782, 34.649], ["Si", 7.236, 6.037, 34.649], ["Si", 5.357, 9.292, 34.649], ["Si", 1.598, 2.782, 34.649], ["Si", 3.737, 2.149, 17.299], ["Si", 1.975, 5.487, 17.013], ["Si", 7.508, 8.636, 17.285], ["Si", 7.503, 2.061, 17.277], ["Si", 5.599, 5.506, 17.198], ["Si", 3.73, 8.684, 16.985], ["Co", 3.794, 0.013, 16.534], ["Co", 1.875, 3.254, 16.431], ["Co", 7.551, 6.497, 16.522], ["Co", 7.445, -0.007, 16.489], ["Co", 5.631, 3.254, 16.671], ["Co", 3.806, 6.54, 16.395], ["Si", 5.624, 1.107, 15.697], ["Si", 3.8, 4.333, 15.686], ["Si", 1.866, 7.616, 15.66], ["Si", 1.878, 1.077, 15.699], ["Si", 7.494, 4.329, 15.716], ["Si", 5.699, 7.615, 15.679], ["Si", 1.885, 3.248, 14.141], ["Si", 7.527, 6.503, 14.176], ["Si", 3.773, 0.007, 14.189], ["Si", 5.645, 3.251, 14.252], ["Si", 3.778, 6.511, 14.123], ["Si", 7.508, 0.005, 14.179], ["Co", 1.882, 1.069, 13.41], ["Co", 7.506, 4.333, 13.417], ["Co", 5.664, 7.607, 13.392], ["Co", 5.642, 1.109, 13.408], ["Co", 3.779, 4.323, 13.401], ["Co", 1.885, 7.597, 13.389], ["Si", 3.759, 2.161, 12.644], ["Si", 1.883, 5.415, 12.649], ["Si", 7.532, 8.7, 12.638], ["Si", 7.524, 2.168, 12.645], ["Si", 5.645, 5.431, 12.644], ["Si", 3.77, 8.678, 12.642], ["Si", 7.171, 8.209, 23.663], ["Si", 3.443, 1.777, 24.007], ["Si", 1.572, 4.847, 24.049], ["Si", 3.48, 8.044, 23.905], ["Si", 7.228, 1.853, 24.108], ["Si", 5.347, 4.903, 24.056], ["Co", 5.371, 7.154, 24.553], ["Co", 1.621, 0.557, 24.643], ["Co", 7.207, 3.913, 24.809], ["Co", 1.572, 7.085, 24.472], ["Co", 5.346, 0.607, 24.518], ["Co", 3.474, 3.881, 24.734], ["Si", 5.39, 9.3, 25.47], ["Si", 1.604, 2.759, 25.495], ["Si", 7.23, 6.105, 25.454], ["Si", 9.08, 9.244, 25.464], ["Si", 5.331, 2.762, 25.498], ["Si", 3.472, 6.056, 25.466], ["Si", 1.585, 7.118, 26.908], ["Si", 5.35, 0.61, 26.917], ["Si", 3.468, 3.862, 27.029], ["Si", 5.357, 7.138, 26.947], ["Si", 1.6, 0.601, 26.959], ["Si", 7.234, 3.871, 27.064], ["Co", 7.232, 6.066, 27.736], ["Co", 5.366, 9.292, 27.741], ["Co", 1.595, 2.765, 27.763], ["Co", 3.47, 6.062, 27.722], ["Co", 9.103, 9.279, 27.71], ["Co", 5.35, 2.76, 27.76], ["Si", 7.235, 8.217, 28.515], ["Si", 3.472, 1.683, 28.512], ["Si", 1.595, 4.961, 28.51], ["Si", 3.474, 8.222, 28.506], ["Si", 7.231, 1.677, 28.512], ["Si", 5.349, 4.959, 28.508], ["N", 1.207, 0.138, 21.09], ["N", 1.566, 4.358, 22.2], ["Ta", 3.598, -0.009, 19.063], ["Ta", 4.756, 9.575, 22.224], ["Ta", 7.314, 8.353, 20.932], ["N", 3.251, 1.945, 22.09], ["Ta", 3.651, 4.039, 22.091], ["Ta", 1.354, 2.207, 21.155], ["N", 3.066, 1.88, 19.084], ["N", 5.291, 3.467, 20.926], ["Ta", 3.721, 6.769, 19.25], ["Ta", 7.72, 6.226, 19.011], ["N", 3.608, 5.929, 21.218], ["Ta", 5.319, 6.717, 22.048], ["N", 5.486, 0.527, 19.854], ["Ta", 9.286, 9.504, 22.74], ["Ta", 6.183, 3.638, 19.158], ["N", 7.215, 6.208, 21.345], ["N", 5.597, 5.652, 19.013], ["N", 3.67, 8.738, 18.727], ["N", 7.735, 2.143, 19.195], ["Ta", 1.808, 3.43, 18.796], ["N", 2.16, 5.401, 18.852], ["Ta", 7.0, 4.255, 22.068], ["N", 7.178, 2.029, 22.3], ["N", 1.597, 7.613, 20.017], ["Ta", 1.728, 6.544, 21.871], ["N", 5.228, 8.24, 20.627], ["Ta", 5.282, 1.43, 21.621], ["Ta", 1.854, 9.658, 19.522]]}, "run_times": ["r²SCAN relaxation of a bulk crystal, in our DFT code (3 atoms): 5 s on 8 vCPUs (AMD EPYC).", "r²SCAN relaxation of the bulk crystals on their common plane lattice, in our DFT code (3 atoms): 11 s on 16 vCPUs (AMD EPYC).", "melting and quenching of the film with the learned potentials PET-MAD-XS and PET-MAD (174 atoms): 1,480 s on 16 vCPUs (AMD EPYC).", "r²SCAN relaxation of the stack, in our DFT code, 3 runs (174 atoms): 661 to 1,259 s each on 32 vCPUs (Intel Xeon).", "r²SCAN single point, in our DFT code, 2 runs (174 atoms): 1,496 to 2,883 s each on 32 vCPUs (AMD EPYC, AMD EPYC 9755).", "r²SCAN single point, in our DFT code, 14 runs (102 to 174 atoms): 62 to 219 s each on one H100.", "search for the weakest rigid cut with the learned potentials PET-MAD-XS and PET-MAD, 3 runs (174 atoms): 114 to 140 s each on 16 vCPUs (AMD EPYC, Intel Xeon).", "r²SCAN single point, in our DFT code, 13 runs (54 to 72 atoms): 479 to 1,805 s each on 16 vCPUs (AMD EPYC, Intel Xeon, Intel Xeon Platinum 8259CL).", "r²SCAN single point, in our DFT code, in which at least one calculation stopped for want of memory, 6 runs: 363 to 1,588 s each on 16 vCPUs (AMD EPYC, Intel Xeon).", "r²SCAN relaxation of one of the parted halves, in our DFT code, 5 runs (54 to 102 atoms): 109 to 1,441 s each on 16 vCPUs (AMD EPYC, Intel Xeon).", "PBEsol relaxation of a bulk crystal, in our DFT code (3 atoms): 8 s on 8 vCPUs (AMD EPYC).", "PBEsol single point, in our DFT code, 3 runs (72 atoms): 270 to 668 s each on 16 vCPUs (AMD EPYC, Intel Xeon).", "RPBE relaxation of a bulk crystal, in our DFT code (3 atoms): 11 s on 8 vCPUs (AMD EPYC).", "RPBE single point, in our DFT code, 3 runs (72 atoms): 275 to 338 s each on 16 vCPUs (AMD EPYC).", "PBEsol single point, in our DFT code, in which at least one calculation stopped for want of memory: 334 s on 16 vCPUs (AMD EPYC).", "PBEsol single point, in our DFT code, 4 runs (102 to 174 atoms): 34 to 48 s each on one H100.", "RPBE single point, in our DFT code, in which at least one calculation stopped for want of memory: 480 s on 16 vCPUs (Intel Xeon).", "RPBE single point, in our DFT code, 4 runs (102 to 174 atoms): 30 to 59 s each on one H100.", "r²SCAN transmission in our DFT code, 3 runs (282 atoms): 97 to 98 s each on one H100.", "PBEsol transmission in our DFT code (282 atoms): 89 s on one H100.", "LAK transmission in our DFT code (282 atoms): 120 s on one H100.", "r²SCAN relaxation of one of the parted halves, in our DFT code (120 atoms): 25 s on one H100."]}